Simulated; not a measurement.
{"material": "Au(111) on Ta₃N₅(011) (pseudobrookite structure)", "family": "metal films on covalent crystals", "design": {"metal": "Au(111)", "substrate": "Ta3N5(011)"}, "interface": "Au(111) on Ta₃N₅(011) (pseudobrookite structure)", "metal_structure": "fcc", "model": "A clean film on a clean face, at 0 K. It is strained to a common cell with at least six of its atoms to a layer, and never to a smaller one or a multiple of that, even where the two lattices match, so it usually meets the face at many different sites. The work of adhesion is the work to part them, or twice the metal's surface energy if that is less. The contact angle follows from it by the Young–Dupré equation.", "method": "r²SCAN+rVV10 with PAW at 450 eV, in the DFT code. The learned potential PET-MAD searched for the face's reconstruction and the film's placing, and DFT relaxed the lowest that it found, with the ceramic's lower half held and the film's outer layers rigid. There is no dipole correction. Each material's crystal and surface energy, and an insulator's band edges, were calculated once beforehand, and aren't among this design's timed runs.", "check_against_measurements": {"summary": "This method failed its check. The work of adhesion was compared with published wetting, mostly read at second hand. Nearly all is of liquid drops, whose works were divided by 0.78, the median ratio of the liquids' measured tensions to the calculated surface energies. On 27 pairs, changes were 0.65 J/m² off, where 0.45 was allowed and predicting none gives 0.61, and the values were 0.7 J/m² too high on average, perhaps because the measured faces were oxidised. Changes of metal on one crystal were 0.44 off, against 0.70, and changes of crystal 0.92, against 0.36. The angle was not scored, and the height and the barrier are unchecked. Only six of the listed crystals were compared, and no film of Sb, Bi or a compound.", "properties": {}}, "warnings": ["A barrier below about 1 eV may be no barrier at all, since r²SCAN's Fermi level stops near its own conduction edge, which lies up to 0.8 eV below HSE06's."], "work_of_adhesion_J_per_m2": 1.06, "work_to_part_J_per_m2": 1.06, "work_to_part_before_sides_relax_J_per_m2": 1.41, "work_to_part_by_PET_MAD_J_per_m2": 0.53, "contact_angle_degrees": 98, "metal_surface_energy_J_per_m2": 1.22, "ceramic_surface_energy_mean_of_both_faces_J_per_m2": 1.81, "first_layer_above_highest_ceramic_atom_angstrom": 1.45, "first_layer_to_nearest_ceramic_atom": {"Au–N": {"least_angstrom": 2.1, "mean_angstrom": 2.79}, "Au–Ta": {"least_angstrom": 2.81, "mean_angstrom": 3.33}}, "in_the_top_angstrom_of_a_cell_of_the_bare_face": "2 N and 1 Ta", "area_angstrom2": 112.2, "film_principal_strains": [0.0537, -0.0247], "angle_as_laid_between_film_shortest_in_plane_bond_and_face_shortest_repeat_degrees": 18.8, "k_mesh": [4, 2, 1], "electron_barrier_with_HSE06_edges_eV": 0.29, "ceramic_HSE06_gap_on_its_mesh_eV": 2.29, "barrier_range_over_the_middle_atoms_eV": 0.83, "barrier_definition": "The bulk's HSE06 conduction edge, lined up on the electrostatic potential at the slab's middle atoms, less the slab's r²SCAN+rVV10 Fermi level. The range is the span of those atoms' line-ups. That span is between single sites of a thin, relaxed slab, and isn't the mean's error. In 173 test designs the innermost atoms alone moved the mean by at most about 0.25 eV.", "bulk_HSE06_and_r2SCAN_edges_seconds_on_16_CPUs": 50, "crystals": ["Ta₃N₅ is indexed in Cmcm, with a = 3.869 Å, b = 10.242 Å, c = 10.269 Å, as DFT relaxed it. It started from the Crystallography Open Database's entry 1005006, which PET-MAD relaxed first."], "structure_relaxed_by_PET_MAD": {"cell_angstrom": [[-7.737, 0.0, 0.0], [-3.869, -14.504, 0.0], [0.0, 0.0, 31.069]], "elements": ["N", "N", "Ta", "Ta", "N", "N", "N", "N", "Ta", "Ta", "N", "N", "Ta", "Ta", "N", "N", "N", "N", "Ta", "Ta", "N", "N", "Ta", "Ta", "N", "N", "N", "N", "Ta", "Ta", "N", "N", "N", "N", "Ta", "Ta", "N", "N", "N", "N", "Ta", "Ta", "N", "N", "Ta", "Ta", "N", "N", "N", "N", "Ta", "Ta", "N", "N", "Ta", "Ta", "N", "N", "N", "N", "Ta", "Ta", "N", "N", "N", "N", "Ta", "Ta", "N", "N", "N", "N", "Ta", "Ta", "N", "N", "Ta", "Ta", "N", "N", "N", "N", "Ta", "Ta", "N", "N", "Ta", "Ta", "N", "N", "N", "N", "Ta", "Ta", "N", "N", "Au", "Au", "Au", "Au", "Au", "Au", "Au", "Au", "Au", "Au", "Au", "Au", "Au", "Au", "Au", "Au", "Au", "Au", "Au", "Au", "Au", "Au", "Au", "Au", "Au", "Au", "Au", "Au", "Au", "Au", "Au", "Au", "Au", "Au", "Au", "Au", "Au", "Au", "Au", "Au", "Au", "Au", "Au", "Au", "Au", "Au", "Au", "Au", "Au", "Au", "Au", "Au", "Au", "Au", "Au", "Au", "Au", "Au", "Au", "Au"], "positions_angstrom": [[-3.87, -14.018, 5.5], [-7.739, -14.018, 5.5], [-5.804, -14.199, 6.056], [-9.673, -14.199, 6.056], [-7.738, -7.69, 6.424], [-3.87, -7.69, 6.424], [-5.804, -5.202, 6.699], [-1.935, -5.202, 6.699], [-7.738, -5.912, 7.091], [-3.869, -5.912, 7.091], [-5.804, -1.407, 6.981], [-1.935, -1.407, 6.981], [-5.804, -3.302, 7.47], [-1.935, -3.302, 7.47], [-7.738, -10.848, 7.608], [-3.87, -10.848, 7.608], [-7.738, -3.711, 7.864], [-3.869, -3.711, 7.864], [-5.804, -11.228, 8.118], [-9.673, -11.228, 8.118], [-5.804, -13.342, 7.839], [-9.673, -13.342, 7.839], [-7.738, -8.68, 8.02], [-3.87, -8.68, 8.02], [-5.804, -9.166, 8.497], [-9.672, -9.166, 8.497], [-7.738, -6.722, 8.84], [-3.869, -6.722, 8.84], [-5.804, -0.456, 8.973], [-1.935, -0.456, 8.973], [-5.804, -2.672, 9.39], [-1.935, -2.672, 9.39], [-7.738, -0.794, 9.492], [-3.869, -0.794, 9.492], [-7.738, -3.066, 9.862], [-3.869, -3.066, 9.862], [-5.804, -11.399, 10.029], [-9.673, -11.399, 10.029], [-7.738, -8.938, 10.435], [-3.869, -8.938, 10.435], [-5.803, -9.448, 10.703], [-9.672, -9.448, 10.703], [-7.737, -4.803, 10.712], [-3.869, -4.803, 10.712], [-7.737, -6.84, 10.85], [-3.869, -6.84, 10.85], [-5.803, -14.38, 11.139], [-9.672, -14.38, 11.139], [-5.803, -7.319, 11.331], [-9.672, -7.319, 11.331], [-7.737, -0.332, 11.666], [-3.868, -0.334, 11.664], [-7.758, -2.373, 11.796], [-3.852, -2.377, 11.796], [-5.807, -12.315, 11.802], [-9.676, -12.312, 11.805], [-7.742, -12.772, 12.105], [-3.872, -12.77, 12.099], [-5.806, -10.346, 12.452], [-9.678, -10.354, 12.456], [-7.752, -4.106, 12.63], [-3.861, -4.11, 12.631], [-7.734, -6.362, 12.967], [-3.866, -6.372, 12.981], [-5.808, -4.405, 13.122], [-1.939, -4.447, 13.15], [-5.802, -6.696, 13.476], [-1.923, -6.705, 13.476], [-7.732, -0.466, 13.691], [-3.854, -0.475, 13.683], [-5.811, -12.558, 14.021], [-9.678, -12.572, 14.041], [-7.744, -12.991, 14.512], [-3.889, -12.975, 14.518], [-5.793, -8.376, 14.527], [-9.591, -8.403, 14.508], [-5.811, -10.49, 14.366], [-9.672, -10.504, 14.374], [-7.76, -3.436, 14.675], [-3.863, -3.452, 14.684], [-7.734, -10.872, 14.901], [-3.877, -10.865, 14.902], [-5.817, -3.864, 15.071], [-1.937, -3.901, 15.13], [-5.81, -5.84, 15.406], [-1.874, -5.885, 15.428], [-7.749, -1.312, 15.416], [-3.882, -1.334, 15.407], [-5.817, -1.921, 15.738], [-1.942, -1.961, 15.845], [-7.742, -14.001, 16.126], [-3.989, -13.98, 16.142], [-5.725, -7.548, 16.305], [-9.609, -7.61, 16.299], [-7.65, -7.968, 16.875], [-3.796, -7.897, 16.635], [-6.642, -9.201, 18.459], [-11.225, -7.841, 18.722], [-7.996, -6.566, 18.574], [-7.149, -11.876, 18.372], [-12.102, -10.838, 18.436], [-9.405, -10.025, 18.354], [-7.776, -14.605, 18.331], [-12.64, -13.634, 18.276], [-9.925, -12.727, 18.445], [-8.42, -17.425, 18.326], [-13.36, -16.504, 18.297], [-10.547, -15.581, 18.47], [-9.09, -20.119, 18.561], [-14.049, -19.272, 18.344], [-11.227, -18.327, 18.299], [-7.966, -8.452, 20.865], [-5.142, -7.468, 20.88], [-9.914, -6.457, 20.789], [-8.68, -11.385, 20.84], [-5.879, -10.382, 20.82], [-10.752, -9.434, 20.892], [-9.402, -14.253, 20.825], [-6.56, -13.313, 20.761], [-11.533, -12.357, 20.846], [-10.157, -17.115, 20.845], [-7.33, -16.125, 20.717], [-12.269, -15.223, 20.757], [-10.949, -19.945, 20.889], [-8.046, -18.99, 20.898], [-13.0, -18.038, 20.796], [-9.551, -8.111, 23.202], [-6.714, -7.144, 23.202], [-3.877, -6.178, 23.202], [-10.325, -11.012, 23.202], [-7.488, -10.045, 23.202], [-4.651, -9.078, 23.202], [-11.098, -13.913, 23.202], [-8.262, -12.946, 23.202], [-5.424, -11.979, 23.202], [-11.872, -16.814, 23.202], [-9.035, -15.847, 23.202], [-6.198, -14.88, 23.202], [-12.646, -19.714, 23.202], [-9.809, -18.748, 23.202], [-6.972, -17.781, 23.202], [-6.284, -8.756, 25.569], [-11.184, -7.789, 25.569], [-8.348, -6.822, 25.569], [-7.058, -11.657, 25.569], [-11.958, -10.69, 25.569], [-9.121, -9.723, 25.569], [-7.832, -14.558, 25.569], [-12.732, -13.591, 25.569], [-9.895, -12.624, 25.569], [-8.605, -17.458, 25.569], [-13.506, -16.491, 25.569], [-10.669, -15.524, 25.569], [-9.379, -20.359, 25.569], [-14.279, -19.392, 25.569], [-11.442, -18.425, 25.569]]}, "structure_relaxed_by_DFT": {"cell_angstrom": [[-7.737, 0.0, 0.0], [-3.869, -14.504, 0.0], [0.0, 0.0, 31.069]], "elements": ["N", "N", "Ta", "Ta", "N", "N", "N", "N", "Ta", "Ta", "N", "N", "Ta", "Ta", "N", "N", "N", "N", "Ta", "Ta", "N", "N", "Ta", "Ta", "N", "N", "N", "N", "Ta", "Ta", "N", "N", "N", "N", "Ta", "Ta", "N", "N", "N", "N", "Ta", "Ta", "N", "N", "Ta", "Ta", "N", "N", "N", "N", "Ta", "Ta", "N", "N", "Ta", "Ta", "N", "N", "N", "N", "Ta", "Ta", "N", "N", "N", "N", "Ta", "Ta", "N", "N", "N", "N", "Ta", "Ta", "N", "N", "Ta", "Ta", "N", "N", "N", "N", "Ta", "Ta", "N", "N", "Ta", "Ta", "N", "N", "N", "N", "Ta", "Ta", "N", "N", "Au", "Au", "Au", "Au", "Au", "Au", "Au", "Au", "Au", "Au", "Au", "Au", "Au", "Au", "Au", "Au", "Au", "Au", "Au", "Au", "Au", "Au", "Au", "Au", "Au", "Au", "Au", "Au", "Au", "Au", "Au", "Au", "Au", "Au", "Au", "Au", "Au", "Au", "Au", "Au", "Au", "Au", "Au", "Au", "Au", "Au", "Au", "Au", "Au", "Au", "Au", "Au", "Au", "Au", "Au", "Au", "Au", "Au", "Au", "Au"], "positions_angstrom": [[-3.87, -14.018, 5.5], [-7.739, -14.018, 5.5], [-5.804, -14.199, 6.056], [-9.673, -14.199, 6.056], [-7.738, -7.69, 6.424], [-3.87, -7.69, 6.424], [-5.804, -5.202, 6.699], [-1.935, -5.202, 6.699], [-7.738, -5.912, 7.091], [-3.869, -5.912, 7.091], [-5.804, -1.407, 6.981], [-1.935, -1.407, 6.981], [-5.804, -3.302, 7.47], [-1.935, -3.302, 7.47], [-7.738, -10.848, 7.608], [-3.87, -10.848, 7.608], [-7.738, -3.711, 7.864], [-3.869, -3.711, 7.864], [-5.804, -11.228, 8.118], [-9.673, -11.228, 8.118], [-5.804, -13.342, 7.839], [-9.673, -13.342, 7.839], [-7.738, -8.68, 8.02], [-3.87, -8.68, 8.02], [-5.804, -9.166, 8.497], [-9.672, -9.166, 8.497], [-7.738, -6.722, 8.84], [-3.869, -6.722, 8.84], [-5.804, -0.456, 8.973], [-1.935, -0.456, 8.973], [-5.804, -2.672, 9.39], [-1.935, -2.672, 9.39], [-7.738, -0.794, 9.492], [-3.869, -0.794, 9.492], [-7.738, -3.066, 9.862], [-3.869, -3.066, 9.862], [-5.804, -11.399, 10.029], [-9.673, -11.399, 10.029], [-7.738, -8.938, 10.435], [-3.869, -8.938, 10.435], [-5.803, -9.448, 10.703], [-9.672, -9.448, 10.703], [-7.737, -4.803, 10.712], [-3.869, -4.803, 10.712], [-7.737, -6.84, 10.85], [-3.869, -6.84, 10.85], [-5.803, -14.38, 11.139], [-9.672, -14.38, 11.139], [-5.803, -7.319, 11.331], [-9.672, -7.319, 11.331], [-7.737, -0.355, 11.658], [-3.867, -0.356, 11.655], [-7.744, -2.382, 11.789], [-3.868, -2.385, 11.791], [-5.807, -12.316, 11.794], [-9.673, -12.313, 11.797], [-7.74, -12.783, 12.092], [-3.871, -12.782, 12.095], [-5.811, -10.335, 12.436], [-9.678, -10.343, 12.437], [-7.749, -4.122, 12.65], [-3.86, -4.125, 12.653], [-7.73, -6.359, 12.954], [-3.864, -6.369, 12.966], [-5.806, -4.467, 13.178], [-1.936, -4.494, 13.175], [-5.799, -6.669, 13.463], [-1.919, -6.702, 13.462], [-7.74, -0.467, 13.661], [-3.84, -0.47, 13.657], [-5.809, -12.555, 13.961], [-9.673, -12.573, 13.978], [-7.74, -13.001, 14.455], [-3.89, -12.982, 14.445], [-5.788, -8.389, 14.498], [-9.569, -8.427, 14.477], [-5.808, -10.462, 14.34], [-9.669, -10.481, 14.348], [-7.757, -3.476, 14.688], [-3.863, -3.486, 14.697], [-7.73, -10.894, 14.859], [-3.872, -10.881, 14.852], [-5.831, -3.859, 15.171], [-1.948, -3.897, 15.208], [-5.785, -5.871, 15.406], [-1.863, -5.931, 15.392], [-7.751, -1.276, 15.391], [-3.87, -1.308, 15.378], [-5.811, -1.869, 15.64], [-1.934, -1.928, 15.775], [-7.74, -13.985, 16.085], [-3.979, -13.956, 16.086], [-5.686, -7.568, 16.273], [-9.575, -7.627, 16.274], [-7.621, -7.958, 16.845], [-3.767, -7.945, 16.574], [-6.627, -9.264, 18.305], [-11.202, -7.834, 18.646], [-7.964, -6.502, 18.477], [-7.101, -11.926, 18.306], [-12.078, -10.845, 18.314], [-9.394, -10.015, 18.277], [-7.741, -14.634, 18.263], [-12.579, -13.646, 18.243], [-9.867, -12.716, 18.371], [-8.37, -17.446, 18.14], [-13.28, -16.459, 18.23], [-10.484, -15.572, 18.388], [-9.046, -20.133, 18.467], [-13.955, -19.182, 18.039], [-11.112, -18.3, 17.968], [-7.994, -8.455, 20.654], [-5.189, -7.468, 20.717], [-9.892, -6.404, 20.63], [-8.649, -11.368, 20.705], [-5.861, -10.369, 20.69], [-10.752, -9.441, 20.773], [-9.402, -14.245, 20.702], [-6.553, -13.32, 20.669], [-11.525, -12.343, 20.706], [-10.156, -17.141, 20.695], [-7.343, -16.157, 20.598], [-12.255, -15.237, 20.654], [-10.928, -19.904, 20.748], [-8.029, -18.981, 20.75], [-12.988, -18.05, 20.629], [-9.582, -8.118, 23.01], [-6.744, -7.151, 23.01], [-3.908, -6.184, 23.01], [-10.355, -11.018, 23.01], [-7.518, -10.052, 23.01], [-4.681, -9.085, 23.01], [-11.129, -13.919, 23.01], [-8.292, -12.952, 23.01], [-5.455, -11.985, 23.01], [-11.903, -16.82, 23.01], [-9.066, -15.853, 23.01], [-6.229, -14.886, 23.01], [-12.676, -19.721, 23.01], [-9.84, -18.754, 23.01], [-7.002, -17.787, 23.01], [-6.315, -8.762, 25.378], [-11.215, -7.796, 25.378], [-8.378, -6.828, 25.378], [-7.088, -11.663, 25.378], [-11.989, -10.696, 25.378], [-9.152, -9.729, 25.378], [-7.862, -14.564, 25.378], [-12.762, -13.597, 25.378], [-9.926, -12.63, 25.378], [-8.636, -17.465, 25.378], [-13.536, -16.498, 25.378], [-10.699, -15.531, 25.378], [-9.41, -20.365, 25.378], [-14.31, -19.398, 25.378], [-11.473, -18.432, 25.378]]}, "run_times": ["search of a film's placings with PET-MAD (156 atoms): 133 s on 16 vCPUs (AMD EPYC).", "r²SCAN+rVV10 relaxation of a slab, 5 runs (60 to 156 atoms): 72 to 1,029 s each on 16 vCPUs (AMD EPYC, Intel Xeon).", "r²SCAN+rVV10 levels of a slab (156 atoms): 172 s on 16 vCPUs (AMD EPYC)."]}